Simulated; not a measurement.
{"formula": "Ba2CeSbO6", "space_group": "C2/m", "property": "lattice thermal conductivity", "of": {"temperature_K": 600}, "method": {"name": "the phonons' Boltzmann equation with three-phonon, four-phonon and isotope scattering but none by spins, and wave-like tunnelling between branches, on forces from r²SCAN+U", "program": "The DFT code, phono3py 4.13 and FourPhonon 1.3, with our own scripts for the force constants", "known_error": "In our tests near 300 K, some in PBEsol, crystals that were too anharmonic for this method or had imaginary modes came out at 0.3 to 4 times the measured value."}, "notes": ["The crystal is taken as perfectly ordered, and any mixing of its elements on one kind of site, as in a solid solution, would usually lower the conductivity, and greatly if their masses differ widely.", "The forces are those of the ferromagnetic state that was calculated, at 0 K. Heat that the spins carry is left out, and so is their scattering of phonons. That scattering would lower the lattice's part, above all where the spins are disordered. In our test at 300 K, MnF₂, MnO and MnTe, and NiO and Fe₂O₃ with a U, came out at 0.7 to 1.4 times their measured conductivities, but Cr₂O₃ at 3.4 times.", "An element's sites are numbered in the order in which the structure lists them.", "Wavevectors q are in the reciprocal axes of the conventional cell.", "The values leave out spin–orbit coupling.", "The remaining notes are on the crystal's structure and ground state.", "In our tests on UO₂, CeO₂ and CeF₃, the gap in r²SCAN+U was about 1 to 3 eV too narrow (against the measured gaps in Chen and Kaltsoyannis, J. Phys. Chem. C 126, 11426, 2022; Lukens et al., Chemical Science, 2023; and Itoh et al., Journal of Luminescence, 2009).", "r²SCAN+U can choose the wrong magnetic order, or give one to a crystal that really has none."], "caution": "Some of these results are doubtful; see the notes after them.", "values": {"conductivity_W_per_m_K": null}, "structure": {"cell": {"a": 10.518, "b": 6.073, "c": 6.116, "beta": 125.3}, "sites": [["Ba", "4i", 0.2487, 0, 0.746], ["Ce", "2a", 0, 0, 0], ["Sb", "2d", 0, 0.5, 0.5], ["O", "4i", 0.2704, 0, 0.2189], ["O", "8j", 0.0271, 0.2681, 0.2985]], "relaxed_in": "r²SCAN+U (U = 1 eV on Ce)", "starting_structure": "a calculated one from the Open Quantum Materials Database"}, "ground_state": {"method": "r²SCAN+U", "program": "dft", "energy_above_hull_meV_per_atom": 0, "magnetic_order": "ferromagnetic", "kind_of_order_is_decided_in_this_method": false}, "notes_on_the_results": {"notes": ["The conductivity isn't settled, since at 600 K the calculated widths of its phonons are on average 8.9% of their frequencies, and we trust this perturbation theory only up to 8%. Without four-phonon scattering, whose calculated rates are unsure once they are so high, the mean width would be 5.9%. The fitted force constants give no imaginary phonon.", "The solution itself came to 1.03 W/(m K), as a mean over directions. That and the figures below may be far off, and count as no values. In our tests, crystals that were too anharmonic mostly came out at 0.4 to 0.9 times their measured conductivities, but CuI at 4 times. The force constants were fitted to the forces in 142 randomly displaced supercells, with Born charges found by perturbation theory with PBEsol+U, on the crystal as relaxed in that, with a U of 4 eV on Ce.", "By direction, the solution came to 1.01 W/(m K) along a, 1.02 along b and 1.07 along c.", "The heat capacity is 2.47 MJ/(m³ K). In displacements as large as classical thermal motion's, the cubic forces are 20% of the harmonic ones. The strongest bonds set that figure, which says little of a loosely held atom. Over all the modes, most of which carry little heat, the phonons' widths are on average 8.9% of their frequencies, and would be 5.9% without four-phonon scattering. Four-phonon collisions make 31% of the scattering of those that carry the heat.", "Half of the heat is carried by phonons below 108 cm⁻¹, and nine tenths below 381, in a spectrum that reaches 725 and whose widest gap runs from 422 to 511. Half is carried by free paths of over 1.0 nm, in modes that hold 6.4% of the heat capacity. Half is carried by phonons that are faster than 2.1 km/s, and half by those that live longer than 0.53 ps. These medians follow whichever modes still carry the heat, so more scattering can raise them.", "By frequency, in steps of 100 cm⁻¹ from zero, the shares of the heat are 48, 33, 5, 5, 1 and 5%, with 1% above 600. By branch, counted from the lowest at each wavevector, the first 6 carry 13, 23, 5, 3, 2 and 2%, and the other 24 together 52%.", "These are the 8 modes with the largest shares of the heat on this mesh of 990 wavevectors, each with its number of equivalent wavevectors, its frequency, speed and lifetime, and their joint share: branch 2 at q = (0, 0, 1/9), ×2, 24 cm⁻¹, 3.2 km/s, 12 ps, 2.4%; branch 2 at q = (1/5, 0, −1/9), ×2, 23 cm⁻¹, 3.3 km/s, 9.5 ps, 1.9%; branch 2 at q = (1/5, 0, 0), ×2, 21 cm⁻¹, 2.7 km/s, 10 ps, 1.4%; branch 2 at q = (0, 1/11, 1/9), ×4, 26 cm⁻¹, 3.1 km/s, 4.8 ps, 1.4%; branch 2 at q = (1/5, 1/11, −1/9), ×4, 26 cm⁻¹, 3.2 km/s, 3.4 ps, 1.0%; branch 3 at q = (0, 0, 1/9), ×2, 41 cm⁻¹, 5.3 km/s, 1.9 ps, 1.0%; branch 2 at q = (1/5, 1/11, 0), ×4, 29 cm⁻¹, 3.5 km/s, 2.6 ps, 1.0%; branch 1 at q = (1/5, 1/11, −1/9), ×4, 24 cm⁻¹, 2.8 km/s, 3.0 ps, 0.7%. The modes nearest Γ also stand for the longer waves that the mesh misses, so their shares, and those of the lowest frequencies, depend on the mesh. The four-phonon rates are sampled at random, so the lifetime and share of a mode that is scattered mostly that way can be far off.", "It would be 38% higher without four-phonon scattering, the same with one isotope of each element, and 1% lower by relaxation times, which treat every collision as resisting the flow. Tunnelling between modes gives 44% of it, or 0.46 W/(m K), which is left out of the shares of the heat above. Our own correction for the longest sound waves, which phono3py's mesh samples poorly, gives 4% of the conductivity. In grains of 100 nm, whose walls scatter every phonon, it is 1.01 W/(m K), or 98% as much. That includes 0.46 W/(m K) of tunnelling, which was calculated again with the walls' scattering added to the modes' widths. Of the heat in those grains, tunnelling aside, half is carried below 112 cm⁻¹ and nine tenths below 387, and the lowest three branches carry 39%. With tunnelling, the conductivity within such a grain is 0.98 W/(m K) along a, 1.00 along b and 1.04 along c. Tunnelling isn't calculated again for the mean values without four-phonon scattering and with one isotope of each element, but is held at 0.46 W/(m K).", "By the fitted force constants, the lowest optical mode at Γ is 42 cm⁻¹, with 100% of its kinetic energy on O (93% on O2); and the lowest mode of the waves that double the cell, at the zone-boundary point q = (1, 0, 0), is 40 cm⁻¹, with 56% of its kinetic energy on Ba and 44% on O (43% on O2). A mode can be low because its atoms are heavy, so these shares needn't show which atom is held most loosely.", "At 600 K its phonons are strongly damped. Heat then also shifts their frequencies, which is left out, and can change the value by a third or more.", "A separate calculation of its harmonic spectrum, by frozen waves, found no imaginary mode at its own wavevectors.", "The remaining notes are on the crystal's structure and ground state.", "The magnetic order is undecided, since the lowest states are too close to rank with confidence."]}, "run_times": {"this_property": ["Drawing of randomly displaced supercells: 2 s on 4 vCPUs (AMD EPYC).", "r²SCAN+U single point, 146 runs (spin-polarised): from 39 s (30 atoms, 12 k-points) to 3.9 min (50 atoms, 3×3×3 k-mesh) on 16 vCPUs, summing to 3.4 h.", "PBEsol+U single point, 5 runs (10 atoms, spin-polarised): from 6 s (3×3×3 k-mesh, light settings) to 32 s (6×6×6 k-mesh) on 4 vCPUs (AMD EPYC), summing to 70 s.", "PBEsol+U search for the lowest filling of the orbitals, 2 runs (10 atoms, 16 k-points, spin-polarised, light settings): 5 to 7 s each on 4 vCPUs (AMD EPYC).", "PBEsol+U relaxation (10 atoms, 4×4×4 k-mesh, spin-polarised, 6 steps): 60 s on 4 vCPUs (AMD EPYC).", "PBEsol+U single point with band energies (10 atoms, 6×6×6 k-mesh, bands at 135 k-points, spin-polarised): 19 s on 16 vCPUs (AMD EPYC).", "PBEsol+U single point with band energies (10 atoms, 6×6×6 k-mesh, bands at 39 k-points, spin-polarised): 33 s on 4 vCPUs (AMD EPYC).", "PBEsol+U DFPT permittivity and Born charges with their ground state (10 atoms, 105 k-points, 288-point k-mesh for the field's response in a reduced basis, 480-point k-mesh for the sum of the electric susceptibility, spin-polarised): 2.4 min on 16 vCPUs (AMD EPYC).", "phono3py and FourPhonon, phonon Boltzmann transport with three-phonon scattering and randomly sampled four-phonon processes, after a fit of force constants to given forces (10 atoms, 990 three-phonon q-points): 4.2 min on 16 vCPUs (Intel Xeon).", "Together these used 57 vCPU-hours."]}}